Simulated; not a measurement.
{"material": "amorphous In₀.₉Er₀.₁O₁.₅ on monolayer WS₂", "family": "amorphous insulators on monolayer channels", "design": {"channel": "WS2", "host": "In", "guest": "Er", "share": 0.1, "nitrogen": 0}, "what": "one cell of amorphous In₀.₉Er₀.₁O₁.₅", "formula": "Er5In41O69", "method": "Quenched from the melt with the learned potential PET-MAD, which also gave the vibrations, and relaxed with its cell in r²SCAN (our DFT code). The gap with vibrations is from one snapshot, so its difference from the gap at rest is noisy. A gap is at Γ. It passes over one filled level for every 20 anions, and up to as many empty ones that are spread over fewer than ten atoms. The optical permittivity is from r²SCAN in VASP.", "check_against_measurements": {"summary": "This method failed its check, against 20 barriers for holes by photoemission on MoS₂ and WS₂ of one or more layers. A change of insulator was 1.31 eV off (root mean square), where 0.5 was allowed and predicting no change gives 1.28. The values were 1.0 eV off, and the worst, one each of TiO₂ and ZnO, 2.5 eV. Three changes of channel on silica were 0.95 eV off, against 0.57. Six conduction edges by internal photoemission were from 0.4 eV too low to 1.4 eV too high. These figures are from before hydrogen was tethered to the anions in the melt. The channel's gap, which the barrier for electrons subtracts, is unchecked, as are the density, the permittivity and the bonds.", "properties": {}}, "known_limit": "Where our DFT code holds a lanthanide's 4f shell in the core, it uses pslibrary's PAW files with an added f projector. That projector was set by agreement with VASP, so a repeat in VASP isn't wholly independent.", "caveats": ["The learned potential treated Er as Y. DFT has Er with its 4f shell in the core, so the edges leave out any 4f levels.", "By our own rule, a cell is partly crystallised if its cations' strongest Bragg peak is over half a perfect crystal's. Glassy ones have 0.15 to 0.4 of it, and some lie between.", "The hybrid's gaps of these glasses can miss those of real films by about 2 eV either way. Silica's is 9.9 eV against a measured 8.9 (Afanas'ev and Stesmans, 2000)."], "quench_ps": 14.4, "partly_crystallised": false, "density_g_cm3": 6.97, "optical_permittivity_zz": 4.375, "gap_ev": {"r2scan": 1.415, "hse06": 2.369, "dielectric_dependent_pbe0": 2.898, "dielectric_dependent_pbe0_with_vibrations": 2.697}, "cations": {"Er": {"anions_around": 7.0, "median_bond_angstrom": 2.305}, "In": {"anions_around": 5.537, "median_bond_angstrom": 2.168}}, "largest_force_left_ev_angstrom": 0.016, "structure_from_learned_potential": {"lattice_angstrom": [[11.682, 0.0, 0.0], [0.0, 11.682, 0.0], [0.0, 0.0, 11.682]], "sites_fractional": [["O", 0.8823, 0.2345, 0.0288], ["O", 0.1517, 0.3812, 0.444], ["O", 0.5651, 0.0366, 0.4096], ["O", 0.8073, 0.1055, 0.8261], ["In", 0.1091, 0.0035, 0.7357], ["In", 0.8016, 0.4877, 0.7457], ["In", 0.4602, 0.077, 0.2643], ["In", 0.6493, 0.7057, 0.2147], ["O", 0.1165, 0.2564, 0.2536], ["In", 0.1588, 0.8132, 0.9936], ["O", 0.3676, 0.5437, 0.9539], ["In", 0.821, 0.1581, 0.6515], ["In", 0.6636, 0.6602, 0.5005], ["O", 0.2389, 0.9338, 0.1085], ["In", 0.7226, 0.9337, 0.4336], ["In", 0.4672, 0.4313, 0.8572], ["In", 0.6434, 0.0299, 0.841], ["O", 0.3696, 0.1138, 0.1], ["O", 0.6668, 0.4048, 0.3746], ["In", 0.2788, 0.332, 0.3081], ["O", 0.2679, 0.5583, 0.5423], ["In", 0.4032, 0.6162, 0.6527], ["O", 0.2275, 0.3079, 0.7319], ["In", 0.5371, 0.4204, 0.2486], ["O", 0.311, 0.1623, 0.3242], ["O", 0.8815, 0.3051, 0.2959], ["In", 0.382, 0.8723, 0.7511], ["In", 0.6921, 0.9982, 0.1213], ["O", 0.825, 0.6413, 0.024], ["O", 0.7739, 0.7877, 0.5492], ["O", 0.3327, 0.8085, 0.9354], ["O", 0.8796, 0.1579, 0.4811], ["O", 0.4777, 0.6159, 0.2309], ["In", 0.0104, 0.6602, 0.7577], ["O", 0.8272, 0.6952, 0.7733], ["O", 0.9007, 0.8866, 0.3995], ["O", 0.815, 0.4367, 0.9291], ["O", 0.87, 0.9933, 0.0604], ["O", 0.0288, 0.8162, 0.1342], ["In", 0.1945, 0.0992, 0.1806], ["In", 0.9624, 0.0907, 0.9448], ["In", 0.4029, 0.9563, 0.0192], ["O", 0.5134, 0.9147, 0.8754], ["In", 0.1584, 0.2792, 0.8931], ["O", 0.4165, 0.9602, 0.5848], ["O", 0.523, 0.9394, 0.157], ["O", 0.7688, 0.0409, 0.2825], ["O", 0.7071, 0.0074, 0.6137], ["In", 0.8183, 0.4818, 0.2979], ["O", 0.2378, 0.5076, 0.2659], ["In", 0.9627, 0.5281, 0.9844], ["In", 0.0118, 0.0044, 0.4794], ["In", 0.3582, 0.1809, 0.756], ["O", 0.6153, 0.5465, 0.8345], ["O", 0.4199, 0.4026, 0.4029], ["O", 0.6257, 0.1192, 0.0016], ["O", 0.7087, 0.5182, 0.5974], ["O", 0.0823, 0.9964, 0.2956], ["In", 0.2755, 0.0666, 0.4836], ["Er", 0.1922, 0.8268, 0.2614], ["O", 0.5139, 0.7472, 0.6997], ["In", 0.4503, 0.8658, 0.4357], ["O", 0.9458, 0.9936, 0.6516], ["In", 0.9946, 0.3073, 0.1368], ["O", 0.6793, 0.5119, 0.1778], ["O", 0.3825, 0.3735, 0.1532], ["O", 0.9359, 0.5238, 0.4345], ["O", 0.3154, 0.7478, 0.4097], ["In", 0.8287, 0.8685, 0.6973], ["O", 0.9803, 0.4941, 0.7894], ["O", 0.7504, 0.8823, 0.8613], ["O", 0.974, 0.4891, 0.1805], ["In", 0.018, 0.2627, 0.4145], ["In", 0.4127, 0.686, 0.056], ["O", 0.5048, 0.5901, 0.5016], ["O", 0.5352, 0.1461, 0.7555], ["Er", 0.7205, 0.2146, 0.3592], ["O", 0.5857, 0.3651, 0.9787], ["O", 0.0407, 0.9164, 0.8848], ["O", 0.1133, 0.4142, 0.0078], ["O", 0.1164, 0.1464, 0.5077], ["In", 0.1858, 0.7435, 0.5418], ["Er", 0.8885, 0.8071, 0.9931], ["In", 0.0803, 0.5301, 0.3374], ["Er", 0.6301, 0.7362, 0.8432], ["In", 0.5407, 0.1024, 0.5799], ["In", 0.3708, 0.5817, 0.3783], ["O", 0.6406, 0.2403, 0.5309], ["O", 0.1096, 0.1696, 0.0374], ["O", 0.053, 0.1602, 0.807], ["In", 0.2749, 0.3772, 0.5795], ["In", 0.9222, 0.9338, 0.2248], ["O", 0.2448, 0.687, 0.1203], ["O", 0.3315, 0.9549, 0.34], ["In", 0.6832, 0.5304, 0.0037], ["O", 0.4406, 0.4358, 0.6763], ["O", 0.5674, 0.2288, 0.2264], ["O", 0.3687, 0.1999, 0.5721], ["O", 0.1658, 0.9306, 0.5598], ["O", 0.0164, 0.7395, 0.6056], ["Er", 0.7445, 0.2659, 0.9136], ["In", 0.9166, 0.7077, 0.4522], ["O", 0.0492, 0.6834, 0.9295], ["O", 0.7628, 0.8323, 0.1577], ["O", 0.3645, 0.2811, 0.9099], ["In", 0.4802, 0.2423, 0.0537], ["O", 0.088, 0.7095, 0.3795], ["O", 0.777, 0.3109, 0.7306], ["In", 0.2543, 0.4961, 0.0842], ["In", 0.577, 0.4075, 0.5388], ["O", 0.2813, 0.0208, 0.791], ["O", 0.6026, 0.7989, 0.3843], ["O", 0.5859, 0.6995, 0.0296], ["O", 0.2726, 0.7375, 0.6987], ["O", 0.7684, 0.6515, 0.348]]}, "structure_after_r2scan": {"lattice_angstrom": [[11.562, 0.226, -0.169], [0.226, 11.946, -0.121], [-0.169, -0.121, 11.474]], "sites_fractional": [["O", 0.8773, 0.2225, 0.0441], ["O", 0.1558, 0.3805, 0.4451], ["O", 0.5573, 0.0292, 0.4113], ["O", 0.8055, 0.1033, 0.8327], ["In", 0.1122, 0.0002, 0.7387], ["In", 0.79, 0.4748, 0.7521], ["In", 0.4624, 0.0783, 0.2614], ["In", 0.6508, 0.7073, 0.2174], ["O", 0.118, 0.2559, 0.2536], ["In", 0.1585, 0.8088, 0.9898], ["O", 0.365, 0.5425, 0.951], ["In", 0.8259, 0.1547, 0.6572], ["In", 0.6622, 0.6689, 0.5214], ["O", 0.2344, 0.9331, 0.1067], ["In", 0.7188, 0.9341, 0.4303], ["In", 0.467, 0.4263, 0.8584], ["In", 0.6436, 0.0275, 0.8396], ["O", 0.3665, 0.1128, 0.0949], ["O", 0.6703, 0.4003, 0.3689], ["In", 0.2829, 0.3308, 0.3059], ["O", 0.2682, 0.5631, 0.54], ["In", 0.4143, 0.6173, 0.6521], ["O", 0.2204, 0.3112, 0.7307], ["In", 0.5389, 0.4237, 0.2405], ["O", 0.3146, 0.1633, 0.3259], ["O", 0.8848, 0.3098, 0.3021], ["In", 0.394, 0.8751, 0.7442], ["In", 0.6897, 0.9946, 0.1188], ["O", 0.8112, 0.6487, 0.9918], ["O", 0.7733, 0.7969, 0.5451], ["O", 0.3341, 0.8064, 0.9324], ["O", 0.8828, 0.1618, 0.4832], ["O", 0.4734, 0.6077, 0.2262], ["In", 0.9945, 0.6508, 0.7513], ["O", 0.8168, 0.6993, 0.7546], ["O", 0.902, 0.8896, 0.4014], ["O", 0.8199, 0.4249, 0.9454], ["O", 0.8681, 0.989, 0.0598], ["O", 0.0296, 0.8148, 0.1355], ["In", 0.1937, 0.0971, 0.1809], ["In", 0.9628, 0.0865, 0.949], ["In", 0.3959, 0.9553, 0.0137], ["O", 0.5189, 0.9116, 0.876], ["In", 0.1472, 0.2787, 0.8885], ["O", 0.4184, 0.9636, 0.5844], ["O", 0.5231, 0.9397, 0.1537], ["O", 0.7629, 0.0421, 0.2847], ["O", 0.7079, 0.0127, 0.615], ["In", 0.8189, 0.4833, 0.3116], ["O", 0.2354, 0.5047, 0.2637], ["In", 0.9593, 0.5321, 0.9859], ["In", 0.0109, 0.0095, 0.48], ["In", 0.3533, 0.1788, 0.7566], ["O", 0.6168, 0.5416, 0.8331], ["O", 0.4236, 0.405, 0.4013], ["O", 0.6251, 0.1198, 0.0014], ["O", 0.7122, 0.5135, 0.5937], ["O", 0.0804, 0.9998, 0.2965], ["In", 0.2765, 0.0669, 0.4824], ["Er", 0.1906, 0.8281, 0.2592], ["O", 0.5368, 0.742, 0.6914], ["In", 0.4469, 0.8673, 0.431], ["O", 0.9452, 0.9941, 0.6523], ["In", 0.9915, 0.3138, 0.1367], ["O", 0.6839, 0.5173, 0.1818], ["O", 0.3818, 0.371, 0.1502], ["O", 0.9436, 0.5319, 0.445], ["O", 0.3149, 0.7504, 0.4057], ["In", 0.8311, 0.8736, 0.6981], ["O", 0.9684, 0.4914, 0.7916], ["O", 0.7543, 0.881, 0.8645], ["O", 0.9686, 0.492, 0.1829], ["In", 0.0243, 0.2631, 0.4181], ["In", 0.411, 0.6845, 0.0529], ["O", 0.5091, 0.5901, 0.4978], ["O", 0.5335, 0.145, 0.7569], ["Er", 0.7282, 0.2174, 0.3566], ["O", 0.5861, 0.3645, 0.9877], ["O", 0.0411, 0.9169, 0.885], ["O", 0.1108, 0.4142, 0.0076], ["O", 0.1182, 0.1455, 0.514], ["In", 0.1872, 0.7468, 0.5417], ["Er", 0.8896, 0.8074, 0.997], ["In", 0.0834, 0.5327, 0.3439], ["Er", 0.6467, 0.731, 0.8494], ["In", 0.5415, 0.1102, 0.5771], ["In", 0.3692, 0.5833, 0.3749], ["O", 0.6392, 0.2405, 0.5227], ["O", 0.1099, 0.1718, 0.0329], ["O", 0.0449, 0.1575, 0.8028], ["In", 0.2793, 0.3835, 0.5833], ["In", 0.922, 0.9352, 0.227], ["O", 0.2437, 0.6883, 0.1198], ["O", 0.3233, 0.9564, 0.3347], ["In", 0.6825, 0.5265, 0.0068], ["O", 0.4417, 0.4385, 0.6755], ["O", 0.5684, 0.2255, 0.2272], ["O", 0.3679, 0.2017, 0.573], ["O", 0.1666, 0.9309, 0.563], ["O", 0.0195, 0.7416, 0.6102], ["Er", 0.7424, 0.2615, 0.9234], ["In", 0.9169, 0.7144, 0.4501], ["O", 0.0422, 0.6837, 0.9265], ["O", 0.7659, 0.8294, 0.1581], ["O", 0.3674, 0.2832, 0.9079], ["In", 0.4797, 0.2371, 0.0528], ["O", 0.088, 0.7122, 0.3762], ["O", 0.7694, 0.3035, 0.7392], ["In", 0.2549, 0.4973, 0.0813], ["In", 0.5794, 0.4089, 0.53], ["O", 0.2868, 0.0219, 0.7983], ["O", 0.6001, 0.798, 0.3806], ["O", 0.5846, 0.6975, 0.0323], ["O", 0.2903, 0.7437, 0.6939], ["O", 0.7661, 0.651, 0.3576]]}, "run_times": ["r²SCAN and HSE06 on the channel in our DFT code, 2 runs (3 to 12 atoms): 22 to 28 s each on 16 vCPUs (AMD EPYC, Intel Xeon).", "melt, quench and vibrations of the glass with PET-MAD, 6 runs (115 atoms): 1,859 to 2,438 s each on 4 vCPUs (AMD EPYC).", "r²SCAN relaxation of the glass in our DFT code, 6 runs (115 atoms): 182 to 419 s each on 16 vCPUs (AMD EPYC).", "levels of the glass in our DFT code, once with HSE06 and twice with dielectric-dependent PBE0, 6 runs (115 atoms): 327 to 996 s each on 16 vCPUs (AMD EPYC, Intel Xeon).", "melt and quench of the film with PET-MAD, 16 runs (137 atoms): 881 to 2,602 s each on 4 vCPUs (AMD EPYC, Intel Xeon).", "relaxation of the sheet on the film with PET-MAD and D3, 16 runs (173 atoms): 223 to 581 s each on 4 vCPUs (AMD EPYC, Intel Xeon).", "r²SCAN+rVV10 relaxation of the stack in our DFT code, 16 runs (173 atoms): 62 to 186 s each on 16 vCPUs (AMD EPYC, Intel Xeon)."]}